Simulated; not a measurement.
{"formula": "Zn4O3S", "space_group": "I-42m", "property": "Seebeck coefficient against doping and temperature", "of": {"carriers": "holes"}, "method": {"name": "Boltzmann equation at a constant relaxation time, on r²SCAN's bands with spin–orbit coupling", "program": "The DFT code and BoltzTraP2 26.3.1", "known_error": "In our only tests with gaps over 1 eV in r²SCAN, on three oxides and TiCoSb, whose gaps reach 2.2 eV, it fell short of all 14 measured coefficients, typically by a third."}, "notes": ["BoltzTraP2 interpolated the bands from 171 k-points that symmetry leaves distinct, and misses further points near the edges by about 2 meV.", "Each mass is that of one parabolic band with as many holes and the same conductivity or Seebeck coefficient.", "The values without an axis are for grains of all orientations side by side.", "While one sign of carrier conducts, the coefficient depends on how the relaxation time changes with energy, and not on its length. The second set of values has scattering in proportion to the density of states, which in doped crystals missed measurements by more, nearly always falling short, and sometimes had the wrong sign.", "Doping only moves the Fermi level in the static crystal's bands, which is crude at 10²¹ per cm³. Phonon drag and polarons are left out, and whether the crystal can be so doped or so heated isn't calculated.", "The remaining notes are on the crystal's structure and ground state.", "The gap of an oxide of Zn, Cd, In or tetravalent Sn in r²SCAN is often half the real one."], "caution": "Some of these results are doubtful; see the notes after them.", "structure": {"cell": {"a": 4.782, "c": 9.38}, "sites": [["Zn", "8i", 0.2231, 0.2231, 0.1367], ["O", "2a", 0, 0, 0], ["O", "4d", 0, 0.5, 0.25], ["S", "2b", 0, 0, 0.5]], "relaxed_in": "r²SCAN", "starting_structure": "a calculated one from the Open Quantum Materials Database"}, "values": {"net_doping_per_cm3": [1e+18, 1e+19, 1e+20, 1e+21], "seebeck_coefficient_microvolt_per_K": {"300 K": [674, 476, 281, 112], "600 K": [766, 568, 371, 185], "900 K": [811, 619, 422, 229]}, "seebeck_coefficient_with_scattering_by_density_of_states_microvolt_per_K": {"300 K": [611, 414, 226, 77], "600 K": [710, 512, 316, 136], "900 K": [291, 557, 366, 177]}, "seebeck_coefficient_by_axis_microvolt_per_K": {"a": {"300 K": [675, 477, 282, 112], "600 K": [767, 569, 372, 185], "900 K": [812, 620, 422, 230]}, "c": {"300 K": [671, 473, 278, 112], "600 K": [765, 567, 370, 183], "900 K": [807, 617, 420, 227]}}, "conductivity_over_relaxation_time_1e18_per_ohm_m_s": {"300 K": [0.017, 0.17, 1.7, 17], "600 K": [0.017, 0.17, 1.7, 16], "900 K": [0.016, 0.16, 1.6, 16]}, "conductivity_over_relaxation_time_by_axis_1e18_per_ohm_m_s": {"a": {"300 K": [0.018, 0.18, 1.8, 18], "600 K": [0.017, 0.17, 1.7, 17], "900 K": [0.017, 0.17, 1.7, 16]}, "c": {"300 K": [0.016, 0.16, 1.6, 15], "600 K": [0.015, 0.15, 1.5, 15], "900 K": [0.014, 0.14, 1.4, 14]}}, "undoped_seebeck_coefficient_microvolt_per_K": {"900 K": -543}, "undoped_seebeck_coefficient_with_scattering_by_density_of_states_microvolt_per_K": {"900 K": -694}, "undoped_seebeck_coefficient_by_axis_microvolt_per_K": {"a": {"900 K": -524}, "c": {"900 K": -576}}, "undoped_conductivity_over_relaxation_time_1e18_per_ohm_m_s": {"900 K": 0.0031}, "undoped_conductivity_over_relaxation_time_by_axis_1e18_per_ohm_m_s": {"a": {"900 K": 0.003}, "c": {"900 K": 0.0033}}, "undoped_carriers_of_each_sign_per_cm3": {"900 K": 2.2e+16}, "fermi_level_below_the_valence_band_top_eV": {"300 K": [-0.13, -0.07, -0.01, 0.09], "600 K": [-0.32, -0.2, -0.08, 0.06], "900 K": [-0.54, -0.36, -0.18, 0.02]}, "conductivity_mass_in_electron_masses": {"300 K": [1.7, 1.7, 1.7, 1.7], "600 K": [1.7, 1.7, 1.7, 1.7], "900 K": [1.8, 1.8, 1.8, 1.8]}, "seebeck_mass_in_electron_masses": {"300 K": [4.0, 4.0, 4.1, 4.1], "600 K": [4.1, 4.1, 4.2, 4.2], "900 K": [4.1, 4.1, 4.1, 4.1]}, "highest_power_factor_over_relaxation_time_1e10_W_per_m_K2_s": {"300 K": 21, "600 K": 56, "900 K": 82}, "doping_at_that_power_factor_per_cm3": {"300 K": 8e+20, "600 K": 1e+21, "900 K": 1e+21}, "seebeck_coefficient_at_that_power_factor_microvolt_per_K": {"300 K": 128, "600 K": 185, "900 K": 229}, "gap_of_these_bands_eV": 1.32}, "ground_state": {"method": "r²SCAN", "program": "dft", "energy_above_hull_meV_per_atom": 68, "magnetic_order": "none"}, "notes_on_the_results": {"notes": ["The bands have a gap of 1.32 eV, against a gap of 1.33 eV without spin–orbit coupling.", "Within 0.3 eV of their top, the valence bands have maxima at Γ (one valley, shared by 3 bands).", "At 900 K and light doping, the undoped crystal's own electrons and holes shrink the second set's values, which then hang on the gap.", "The undoped values hang on the gap, and the coefficient above all on the assumption that electrons and holes have the same relaxation time. At 900 K they hold only for a perfect crystal, since a real one's defects can outnumber so few carriers. At 900 K the coefficient can be tens of μV/K off, since the sums count no state over 18 kT from the Fermi level. At 300 and 600 K the gap is too wide for the sums to give them.", "The highest power factor is sought among the dopings of 10¹⁷ to 10²¹ per cm³ that give the coefficient the carriers' own sign, and leave the Fermi level within 0.5 eV of the gap. At 600 and 900 K it is still rising at one of those limits."]}, "run_times": {"this_property": ["r²SCAN+SOC single point with band energies, 3 runs (8 atoms, 5×5×5 k-mesh): from 7 s (bands at 48 k-points) to 14 s (bands at 107 k-points) on 16 vCPUs (AMD EPYC), summing to 30 s.", "BoltzTraP2, band interpolation and Boltzmann transport (8 atoms, 10 bands, 171 irreducible k-points): 8 s on 4 vCPUs (AMD EPYC).", "BoltzTraP2, band interpolation and search for valleys (8 atoms, 10 bands, 171 irreducible k-points): 5 s on 4 vCPUs (AMD EPYC).", "Together these used 8.9 vCPU-minutes."]}}